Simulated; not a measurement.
{"pair": "Si–Hf", "atomic_numbers": [14, 72], "series": ["Short-range repulsion between Si and another atom", "Short-range repulsion between Hf and another atom"], "about": "The energy of two neutral atoms as they're pushed together, over that of the separate atoms in the same method. It sets how an ion scatters and slows in plasma etching, sputtering and implantation. Each value is that of the lowest electronic state found with the nuclei at rest. A real collision can be too fast to stay in that state, and can eject electrons, and in a solid the neighbours change the last few eV.", "method": "All-electron calculations in PySCF, spin-unrestricted, with scalar relativity (spin-free X2C), Gaussian nuclei, density fitting and no spin–orbit coupling. The basis is Dyall's uncontracted all-electron triple-zeta one, to which we added even-tempered diffuse functions, and d and f functions in its gaps. It has no counterpoise correction. Of the functionals, r²SCAN is the main one, and only ωB97M-V has a term for dispersion.", "search": "At each distance r²SCAN searched the spins and the numbers of filled σ, π, δ and φ orbitals, in the like double-zeta basis, with real orbitals and the symmetry C2v. It moved one electron at a time, tried the neighbouring distances' configurations and orbitals, and tried opposite spins on the two atoms. The other methods ranked up to twelve of its configurations within 2 eV of its lowest, in that basis. Its own lowest few and each of theirs were then run in the triple-zeta basis, where each method gives its lowest. They all start from r²SCAN's orbitals, so they can miss a state that it puts higher or lacks, as where Hartree–Fock would part the two spins further, or slide into another of the same symmetry. No solution's stability was tested, so one may be a saddle point, and too high. For each free atom, up to eight within 2 eV were run in every method. A d-block atom was also run from every high-spin filling of its s and d orbitals, and of their hybrids. Under about 100 eV, Hartree–Fock then made a like search of its own for the pair, and gives the lower of its two results. MP2 and CCSD(T) weren't run on that search's states.", "correlated_methods": "CCSD(T) is unrestricted MP2 in the triple-zeta basis, plus the difference between CCSD(T) and MP2 in the double-zeta one, without its highest empty orbitals. For the pair it's the lowest over the configurations that are lowest in r²SCAN, ωB97M-V or MP2. A run with an amplitude over 0.6 has broken down, and isn't counted, for the pair or for an atom. CCSD(T) also needs the same Hartree–Fock determinant in both bases. So under 100 eV it isn't given where a jump in the difference between their MP2 correlation energies suggests otherwise, as at about 0.2% of points. MP2 and CCSD(T) correlate the outer 28 of the 86 electrons, and are given only at distances where a gap still lies between those and the rest. In MP2 tests of four heavy pairs that freeze shallow shells, that raised the repulsion by up to 4% at 20 to 110 eV, and by up to 16% at a few eV.", "formulas": "ZBL, Kr–C and Molière aren't calculations of this pair. They're the general screened Coulomb formulas that simulators of sputtering and implantation use, with the last two on Firsov's screening length, as in SDTrimSP's manual (Mutzke et al., report IPP 2019-02).", "numerical_checks": "A sample of 89 pairs was searched again, about twice as widely. Atoms with open d shells are the hardest to search, and there is one such atom in 39 of those pairs, and two in 14. Of the sample's 1845 distances, the second search was over 0.05 eV lower at 5 (at worst by 0.08 eV, for Mg–La at 2.2 Å, or 4% of its energy of 2.11 eV), and the first at 4 (at worst by 0.12 eV, for Br–Zr at 2 Å, or 7.1% of its energy of -1.67 eV). At 24 test geometries of 12 pairs, a much finer grid, exact integrals on the same density, and dropping fewer nearly dependent functions each moved r²SCAN's repulsion by at most 0.004 eV, and at most 0.7%.", "lab_check": "This sort of pair hasn't been checked against measurements, which we have only for pairs of noble gases. Pairs of noble gases missed our check against 26 curves of 14 pairs, which were fitted to the scattering of fast beams between 1954 and 1974, and mostly come from one review (Leonas, Sov. Phys. Usp. 15, 266 (1973)). At the middles of those curves, from 0.4 to 78 eV, r²SCAN's closest approach is off by a mean 5.4% (the mark was 5%, the signed mean is +3.7% and the worst 13%), CCSD(T)'s by 5.4% and the ZBL formula's by 9.7%. In its changes between pairs, of a mean 0.61 Å, r²SCAN is off by 21% (the mark was a third), with the right sign in 219 of the 222 over 0.1 Å.", "doubts": ["All the methods lack spin–orbit coupling, which is strong in Hf. In rough tests of six pairs with W, Pt, Pb or Bi (smeared r²SCAN without spin, in the double-zeta basis), it raised the repulsion by 8 to 48% at 2 to 5 eV, and moved it by up to 5% near 35 eV, and by at most 0.6% over 200 eV. So the last few eV are probably too low, and the free atom's spin needn't be the real one's.", "Some of these results are doubtful; see the notes after them."], "free_atoms_in_r²SCAN": {"Si": {"spin": 2, "highest_filled_level_eV": -4.9}, "Hf": {"spin": 2, "highest_filled_level_eV": -3.78}}, "energies_eV": [{"distance_Å": 0.25, "r²SCAN": 9480.7, "LDA": 9467.0, "PBE0": 9477.8, "ωB97M-V": 9481.7, "Hartree–Fock": 9480.5, "MP2": 9487.3, "CCSD(T)": 9486.4, "ZBL": 10249.4, "Kr–C": 9661.9, "Molière": 9755.9}, {"distance_Å": 0.3, "r²SCAN": 6005.8, "LDA": 5995.2, "PBE0": 6003.7, "ωB97M-V": 6006.8, "Hartree–Fock": 6004.7, "MP2": 6011.9, "CCSD(T)": 6010.9, "ZBL": 6622.4, "Kr–C": 6248.5, "Molière": 6559.8}, {"distance_Å": 0.35, "r²SCAN": 4004.0, "LDA": 3994.7, "PBE0": 4002.7, "ωB97M-V": 4005.3, "Hartree–Fock": 4005.1, "ZBL": 4468.1, "Kr–C": 4210.3, "Molière": 4613.8}, {"distance_Å": 0.4, "r²SCAN": 2782.1, "LDA": 2773.6, "PBE0": 2781.2, "ωB97M-V": 2783.6, "Hartree–Fock": 2785.1, "ZBL": 3118.1, "Kr–C": 2927.9, "Molière": 3348.5}, {"distance_Å": 0.45, "r²SCAN": 1984.3, "LDA": 1976.6, "PBE0": 1983.6, "ωB97M-V": 1985.9, "Hartree–Fock": 1988.1, "ZBL": 2235.8, "Kr–C": 2088.4, "Molière": 2485.3}, {"distance_Å": 0.5, "r²SCAN": 1434.8, "LDA": 1428.1, "PBE0": 1434.3, "ωB97M-V": 1436.3, "Hartree–Fock": 1438.1, "MP2": 1439.1, "CCSD(T)": 1439.7, "ZBL": 1639.1, "Kr–C": 1521.3, "Molière": 1875.4}, {"distance_Å": 0.6, "r²SCAN": 780.9, "LDA": 775.7, "PBE0": 780.7, "ωB97M-V": 782.0, "Hartree–Fock": 784.2, "MP2": 782.7, "CCSD(T)": 783.7, "ZBL": 928.0, "Kr–C": 849.4, "Molière": 1105.8}, {"distance_Å": 0.7, "r²SCAN": 457.5, "LDA": 453.2, "PBE0": 457.5, "ωB97M-V": 458.5, "Hartree–Fock": 461.1, "MP2": 458.5, "CCSD(T)": 459.5, "ZBL": 553.6, "Kr–C": 499.8, "Molière": 673.2}, {"distance_Å": 0.8, "r²SCAN": 286.0, "LDA": 282.2, "PBE0": 286.2, "ωB97M-V": 287.0, "Hartree–Fock": 290.5, "MP2": 287.0, "CCSD(T)": 288.0, "ZBL": 343.3, "Kr–C": 305.7, "Molière": 419.0}, {"distance_Å": 0.9, "r²SCAN": 182.9, "LDA": 179.8, "PBE0": 183.5, "ωB97M-V": 184.2, "Hartree–Fock": 188.3, "MP2": 184.1, "CCSD(T)": 185.1, "ZBL": 219.4, "Kr–C": 192.5, "Molière": 265.1}, {"distance_Å": 1.0, "r²SCAN": 117.0, "LDA": 114.3, "PBE0": 117.5, "ωB97M-V": 118.1, "Hartree–Fock": 122.3, "MP2": 117.5, "CCSD(T)": 118.9, "ZBL": 143.8, "Kr–C": 123.9, "Molière": 169.8}, {"distance_Å": 1.1, "r²SCAN": 74.57, "LDA": 72.43, "PBE0": 75.16, "ωB97M-V": 75.68, "Hartree–Fock": 79.25, "MP2": 75.11, "CCSD(T)": 76.23, "ZBL": 96.22, "Kr–C": 81.11, "Molière": 109.9}, {"distance_Å": 1.2, "r²SCAN": 47.36, "LDA": 45.59, "PBE0": 47.91, "ωB97M-V": 48.34, "Hartree–Fock": 51.53, "MP2": 47.78, "CCSD(T)": 48.8, "ZBL": 65.62, "Kr–C": 53.77, "Molière": 71.71}, {"distance_Å": 1.3, "r²SCAN": 30.19, "LDA": 28.47, "PBE0": 30.65, "ωB97M-V": 30.77, "Hartree–Fock": 33.97, "MP2": 30.36, "CCSD(T)": 31.22, "ZBL": 45.52, "Kr–C": 36.0, "Molière": 47.12}, {"distance_Å": 1.4, "r²SCAN": 19.15, "LDA": 17.4, "PBE0": 19.43, "ωB97M-V": 19.44, "Hartree–Fock": 22.77, "MP2": 19.11, "CCSD(T)": 19.82, "ZBL": 32.07, "Kr–C": 24.3, "Molière": 31.15}, {"distance_Å": 1.5, "r²SCAN": 11.91, "LDA": 10.2, "PBE0": 12.1, "ωB97M-V": 12.07, "Hartree–Fock": 15.11, "MP2": 11.73, "CCSD(T)": 12.37, "ZBL": 22.92, "Kr–C": 16.5, "Molière": 20.69}, {"distance_Å": 1.6, "r²SCAN": 6.951, "LDA": 5.407, "PBE0": 7.12, "ωB97M-V": 7.173, "Hartree–Fock": 9.824, "MP2": 6.869, "CCSD(T)": 7.41, "ZBL": 16.6, "Kr–C": 11.27, "Molière": 13.81}, {"distance_Å": 1.8, "r²SCAN": 0.985, "LDA": -0.279, "PBE0": 1.164, "ωB97M-V": 1.38, "Hartree–Fock": 3.778, "MP2": 0.967, "CCSD(T)": 1.46, "ZBL": 9.012, "Kr–C": 5.326, "Molière": 6.221}, {"distance_Å": 2.0, "r²SCAN": -1.766, "LDA": -2.963, "PBE0": -1.626, "ωB97M-V": -1.353, "Hartree–Fock": 1.01, "MP2": -1.534, "CCSD(T)": -1.413, "ZBL": 5.089, "Kr–C": 2.551, "Molière": 2.838}, {"distance_Å": 2.2, "r²SCAN": -2.738, "LDA": -3.906, "PBE0": -2.61, "ωB97M-V": -2.293, "Hartree–Fock": -0.544, "MP2": -2.6, "CCSD(T)": -2.629, "ZBL": 2.966, "Kr–C": 1.235, "Molière": 1.307}], "closest_approach": {"about": "The turning point of a head-on collision with that energy in the centre-of-mass frame, by interpolating each method's energies.", "values": [{"energy_eV": 1, "distance_Å": {"r²SCAN": 1.799, "LDA": 1.74, "PBE0": 1.808, "ωB97M-V": 1.82, "Hartree–Fock": 2.001, "MP2": 1.798, "CCSD(T)": 1.824, "ZBL": 2.631, "Kr–C": 2.259, "Molière": 2.27}, "formulas'_errors_in_%_of_r²SCAN's_distance": {"ZBL": 46.2, "Kr–C": 25.5, "Molière": 26.1}, "of_the_methods_but_Hartree–Fock": {"spread_in_%_of_r²SCAN's_distance": 4.7, "against_ZBL": "all stop the atoms closer together"}}, {"energy_eV": 3, "distance_Å": {"r²SCAN": 1.714, "LDA": 1.668, "PBE0": 1.721, "ωB97M-V": 1.727, "Hartree–Fock": 1.844, "MP2": 1.711, "CCSD(T)": 1.732, "ZBL": 2.196, "Kr–C": 1.956, "Molière": 1.986}, "formulas'_errors_in_%_of_r²SCAN's_distance": {"ZBL": 28.1, "Kr–C": 14.1, "Molière": 15.8}, "of_the_methods_but_Hartree–Fock": {"spread_in_%_of_r²SCAN's_distance": 3.8, "against_ZBL": "all stop the atoms closer together"}}, {"energy_eV": 10, "distance_Å": {"r²SCAN": 1.534, "LDA": 1.503, "PBE0": 1.538, "ωB97M-V": 1.538, "Hartree–Fock": 1.596, "MP2": 1.531, "CCSD(T)": 1.543, "ZBL": 1.765, "Kr–C": 1.632, "Molière": 1.681}, "formulas'_errors_in_%_of_r²SCAN's_distance": {"ZBL": 15.0, "Kr–C": 6.3, "Molière": 9.5}, "of_the_methods_but_Hartree–Fock": {"spread_in_%_of_r²SCAN's_distance": 2.6, "against_ZBL": "all stop the atoms closer together"}}, {"energy_eV": 30, "distance_Å": {"r²SCAN": 1.301, "LDA": 1.289, "PBE0": 1.305, "ωB97M-V": 1.306, "Hartree–Fock": 1.331, "MP2": 1.303, "CCSD(T)": 1.309, "ZBL": 1.42, "Kr–C": 1.346, "Molière": 1.409}, "formulas'_errors_in_%_of_r²SCAN's_distance": {"ZBL": 9.1, "Kr–C": 3.4, "Molière": 8.3}, "of_the_methods_but_Hartree–Fock": {"spread_in_%_of_r²SCAN's_distance": 1.5, "against_ZBL": "all stop the atoms closer together"}}, {"energy_eV": 100, "distance_Å": {"r²SCAN": 1.035, "LDA": 1.029, "PBE0": 1.036, "ωB97M-V": 1.037, "Hartree–Fock": 1.046, "MP2": 1.036, "CCSD(T)": 1.039, "ZBL": 1.09, "Kr–C": 1.05, "Molière": 1.122}, "formulas'_errors_in_%_of_r²SCAN's_distance": {"ZBL": 5.3, "Kr–C": 1.5, "Molière": 8.4}, "of_the_methods_but_Hartree–Fock": {"spread_in_%_of_r²SCAN's_distance": 0.9, "against_ZBL": "all stop the atoms closer together"}}, {"energy_eV": 300, "distance_Å": {"r²SCAN": 0.79, "LDA": 0.787, "PBE0": 0.79, "ωB97M-V": 0.79, "Hartree–Fock": 0.793, "MP2": 0.79, "CCSD(T)": 0.791, "ZBL": 0.829, "Kr–C": 0.804, "Molière": 0.873}, "formulas'_errors_in_%_of_r²SCAN's_distance": {"ZBL": 5.1, "Kr–C": 1.8, "Molière": 10.5}, "of_the_methods_but_Hartree–Fock": {"spread_in_%_of_r²SCAN's_distance": 0.5, "against_ZBL": "all stop the atoms closer together"}}, {"energy_eV": 1000, "distance_Å": {"r²SCAN": 0.558, "LDA": 0.557, "PBE0": 0.558, "ωB97M-V": 0.558, "Hartree–Fock": 0.558, "MP2": 0.559, "CCSD(T)": 0.559, "ZBL": 0.586, "Kr–C": 0.571, "Molière": 0.62}, "formulas'_errors_in_%_of_r²SCAN's_distance": {"ZBL": 5.1, "Kr–C": 2.3, "Molière": 11.1}, "of_the_methods_but_Hartree–Fock": {"spread_in_%_of_r²SCAN's_distance": 0.3, "against_ZBL": "all stop the atoms closer together"}}, {"energy_eV": 3000, "distance_Å": {"r²SCAN": 0.3893, "LDA": 0.3889, "PBE0": 0.3892, "ωB97M-V": 0.3894, "Hartree–Fock": 0.3894, "ZBL": 0.4056, "Kr–C": 0.3965, "Molière": 0.4181}, "formulas'_errors_in_%_of_r²SCAN's_distance": {"ZBL": 4.2, "Kr–C": 1.9, "Molière": 7.4}, "of_the_methods_but_Hartree–Fock": {"spread_in_%_of_r²SCAN's_distance": 0.1, "against_ZBL": "all stop the atoms closer together"}}]}, "momentum_transfer_cross_section": {"about": "The classical scattering integral of 1 − cos θ over the impact area, at that energy in the centre-of-mass frame, by our own quadrature. A calculated curve counts only where it's positive, so the pair's attraction is left out. The nuclear stopping is the energy that the moving atom loses to one at rest, integrated over the impact area, and so is that area times half its loss in a head-on collision. It's for the elements' mean masses, and leaves out electronic stopping.", "values": [{"energy_eV": 100, "area_Å²": {"r²SCAN": 3.92, "LDA": 3.88, "PBE0": 3.93, "ωB97M-V": 3.94, "Hartree–Fock": 4.01, "MP2": 3.93, "CCSD(T)": 3.96, "ZBL": 4.38, "Kr–C": 4.04, "Molière": 4.55}, "formulas'_errors_in_%_of_r²SCAN's_area": {"ZBL": 11.8, "Kr–C": 3.2, "Molière": 16.0}, "nuclear_stopping": {"Si on Hf": {"energy_in_the_laboratory_eV": 116, "eV_Å²": {"r²SCAN": 107.0, "ZBL": 119.0}}, "Hf on Si": {"energy_in_the_laboratory_eV": 736, "eV_Å²": {"r²SCAN": 678.0, "ZBL": 758.0}}}}, {"energy_eV": 300, "area_Å²": {"r²SCAN": 2.39, "LDA": 2.38, "PBE0": 2.4, "ωB97M-V": 2.4, "Hartree–Fock": 2.42, "MP2": 2.4, "CCSD(T)": 2.41, "ZBL": 2.61, "Kr–C": 2.45, "Molière": 2.85}, "formulas'_errors_in_%_of_r²SCAN's_area": {"ZBL": 8.9, "Kr–C": 2.2, "Molière": 19.1}, "nuclear_stopping": {"Si on Hf": {"energy_in_the_laboratory_eV": 347, "eV_Å²": {"r²SCAN": 195.0, "ZBL": 213.0}}, "Hf on Si": {"energy_in_the_laboratory_eV": 2207, "eV_Å²": {"r²SCAN": 1240.0, "ZBL": 1350.0}}}}, {"energy_eV": 1000, "area_Å²": {"r²SCAN": 1.23, "LDA": 1.22, "PBE0": 1.23, "ωB97M-V": 1.23, "Hartree–Fock": 1.23, "MP2": 1.23, "CCSD(T)": 1.23, "ZBL": 1.36, "Kr–C": 1.28, "Molière": 1.52}, "formulas'_errors_in_%_of_r²SCAN's_area": {"ZBL": 10.6, "Kr–C": 4.7, "Molière": 24.2}, "nuclear_stopping": {"Si on Hf": {"energy_in_the_laboratory_eV": 1157, "eV_Å²": {"r²SCAN": 334.0, "ZBL": 369.0}}, "Hf on Si": {"energy_in_the_laboratory_eV": 7355, "eV_Å²": {"r²SCAN": 2120.0, "ZBL": 2350.0}}}}, {"energy_eV": 3000, "area_Å²": {"r²SCAN": 0.625, "LDA": 0.623, "PBE0": 0.625, "ωB97M-V": 0.625, "Hartree–Fock": 0.625, "ZBL": 0.681, "Kr–C": 0.649, "Molière": 0.747}, "formulas'_errors_in_%_of_r²SCAN's_area": {"ZBL": 8.9, "Kr–C": 3.9, "Molière": 19.5}, "nuclear_stopping": {"Si on Hf": {"energy_in_the_laboratory_eV": 3472, "eV_Å²": {"r²SCAN": 510.0, "ZBL": 555.0}}, "Hf on Si": {"energy_in_the_laboratory_eV": 22066, "eV_Å²": {"r²SCAN": 3240.0, "ZBL": 3530.0}}}}]}, "electronic_states": {"about": "In r²SCAN. The screening is the energy as a share of the bare nuclei's repulsion. The spin is the excess of electrons with one spin over those with the other, or 2S. Where S² is well over S(S + 1), the determinant mixes several spin states, and its spin needn't be the true ground state's. Other methods' spins are given where their lowest configuration's differs. A dipole is positive if the second atom's end is. The next configuration's energy is over the lowest's, and is given only where one that was run lies within 1 eV. It has to differ in its numbers of σ, π, δ or φ electrons, or of doubly filled orbitals.", "values": [{"distance_Å": 0.25, "screening": 0.163, "electrons": "32 σ, 34 π, 16 δ, 4 φ", "spin": 2, "S²": 2.06, "highest_filled_level_eV": -4.81, "dipole_D": 1.55, "starts_tried": 12}, {"distance_Å": 0.3, "screening": 0.124, "electrons": "32 σ, 34 π, 16 δ, 4 φ", "spin": 2, "S²": 2.05, "highest_filled_level_eV": -5.28, "dipole_D": 0.33, "starts_tried": 12}, {"distance_Å": 0.35, "screening": 0.0965, "electrons": "32 σ, 34 π, 16 δ, 4 φ", "spin": 2, "S²": 2.03, "highest_filled_level_eV": -5.1, "dipole_D": -0.46, "starts_tried": 10}, {"distance_Å": 0.4, "screening": 0.0767, "electrons": "32 σ, 34 π, 16 δ, 4 φ", "spin": 2, "S²": 2.01, "highest_filled_level_eV": -4.57, "dipole_D": -1.51, "next_configuration_eV": 0.27, "starts_tried": 16}, {"distance_Å": 0.45, "screening": 0.0615, "electrons": "31 σ, 35 π, 16 δ, 4 φ", "spin": 2, "S²": 2.0, "highest_filled_level_eV": -4.02, "dipole_D": 1.05, "next_configuration_eV": 0.76, "starts_tried": 17}, {"distance_Å": 0.5, "screening": 0.0494, "electrons": "32 σ, 34 π, 16 δ, 4 φ", "spin": 4, "S²": 6.0, "highest_filled_level_eV": -4.02, "dipole_D": 0.3, "spin_in_other_methods": {"LDA": 2, "ωB97M-V": 2}, "next_configuration_eV": 0.01, "starts_tried": 16}, {"distance_Å": 0.6, "screening": 0.0323, "electrons": "32 σ, 34 π, 16 δ, 4 φ", "spin": 2, "S²": 2.02, "highest_filled_level_eV": -4.95, "dipole_D": 3.36, "starts_tried": 16}, {"distance_Å": 0.7, "screening": 0.0221, "electrons": "32 σ, 34 π, 16 δ, 4 φ", "spin": 2, "S²": 2.01, "highest_filled_level_eV": -4.95, "dipole_D": 3.72, "starts_tried": 24}, {"distance_Å": 0.8, "screening": 0.0158, "electrons": "32 σ, 34 π, 16 δ, 4 φ", "spin": 2, "S²": 2.02, "highest_filled_level_eV": -3.83, "dipole_D": 3.28, "next_configuration_eV": 0.04, "starts_tried": 20}, {"distance_Å": 0.9, "screening": 0.0113, "electrons": "32 σ, 36 π, 14 δ, 4 φ", "spin": 2, "S²": 2.03, "highest_filled_level_eV": -4.16, "dipole_D": 3.35, "next_configuration_eV": 0.69, "starts_tried": 23}, {"distance_Å": 1.0, "screening": 0.00806, "electrons": "32 σ, 36 π, 14 δ, 4 φ", "spin": 2, "S²": 2.03, "highest_filled_level_eV": -3.64, "dipole_D": 3.1, "next_configuration_eV": 0.52, "starts_tried": 23}, {"distance_Å": 1.1, "screening": 0.00565, "electrons": "33 σ, 36 π, 13 δ, 4 φ", "spin": 2, "S²": 2.01, "highest_filled_level_eV": -4.01, "dipole_D": 2.1, "next_configuration_eV": 0.35, "starts_tried": 18}, {"distance_Å": 1.2, "screening": 0.00392, "electrons": "33 σ, 36 π, 13 δ, 4 φ", "spin": 2, "S²": 2.01, "highest_filled_level_eV": -4.09, "dipole_D": 2.27, "next_configuration_eV": 0.23, "starts_tried": 61}, {"distance_Å": 1.3, "screening": 0.0027, "electrons": "33 σ, 36 π, 13 δ, 4 φ", "spin": 2, "S²": 2.01, "highest_filled_level_eV": -3.76, "dipole_D": 2.33, "spin_in_other_methods": {"LDA": 0, "PBE0": 0, "ωB97M-V": 0, "MP2": 0, "CCSD(T)": 0}, "next_configuration_eV": 0.08, "starts_tried": 58}, {"distance_Å": 1.4, "screening": 0.00185, "electrons": "34 σ, 36 π, 12 δ, 4 φ", "spin": 0, "S²": 0.73, "highest_filled_level_eV": -4.19, "dipole_D": 1.91, "spin_in_other_methods": {"Hartree–Fock": 2}, "next_configuration_eV": 0.11, "starts_tried": 55}, {"distance_Å": 1.5, "screening": 0.00123, "electrons": "34 σ, 36 π, 12 δ, 4 φ", "spin": 0, "S²": 0.58, "highest_filled_level_eV": -4.28, "dipole_D": 1.41, "spin_in_other_methods": {"Hartree–Fock": 2}, "next_configuration_eV": 0.22, "starts_tried": 54}, {"distance_Å": 1.6, "screening": 0.000766, "electrons": "34 σ, 36 π, 12 δ, 4 φ", "spin": 2, "S²": 2.01, "highest_filled_level_eV": -3.92, "dipole_D": 1.56, "spin_in_other_methods": {"LDA": 0, "PBE0": 0, "ωB97M-V": 0, "MP2": 0, "CCSD(T)": 0}, "next_configuration_eV": 0.01, "starts_tried": 54}, {"distance_Å": 1.8, "screening": 0.000122, "electrons": "34 σ, 36 π, 12 δ, 4 φ", "spin": 0, "S²": 0.66, "highest_filled_level_eV": -4.61, "dipole_D": 1.95, "spin_in_other_methods": {"Hartree–Fock": 2}, "next_configuration_eV": 0.05, "starts_tried": 57}, {"distance_Å": 2.0, "screening": -0.000243, "electrons": "34 σ, 36 π, 12 δ, 4 φ", "spin": 0, "S²": 0.4, "highest_filled_level_eV": -4.82, "dipole_D": 2.78, "spin_in_other_methods": {"Hartree–Fock": 2}, "next_configuration_eV": 0.28, "starts_tried": 54}, {"distance_Å": 2.2, "screening": -0.000415, "electrons": "34 σ, 36 π, 12 δ, 4 φ", "spin": 0, "S²": 0.15, "highest_filled_level_eV": -4.66, "dipole_D": 3.29, "spin_in_other_methods": {"ωB97M-V": 2, "Hartree–Fock": 2}, "next_configuration_eV": 0.06, "starts_tried": 46}]}, "convergence_with_the_basis": [{"distance_Å": 0.4, "r²SCAN_eV": {"double_zeta": 2817.4, "triple_zeta": 2782.1, "quadruple_zeta": 2778.3}, "triple_over_quadruple_in_%": 0.1}, {"distance_Å": 0.8, "r²SCAN_eV": {"double_zeta": 290.8, "triple_zeta": 286.0, "quadruple_zeta": 285.3}, "triple_over_quadruple_in_%": 0.2}, {"distance_Å": 1.3, "r²SCAN_eV": {"double_zeta": 30.62, "triple_zeta": 30.19, "quadruple_zeta": 30.03}, "triple_over_quadruple_in_%": 0.5}, {"distance_Å": 1.6, "r²SCAN_eV": {"double_zeta": 7.097, "triple_zeta": 6.951, "quadruple_zeta": 6.9}, "triple_over_quadruple_in_%": 0.7}], "against_VASP": {"about": "How close VASP's PAW files can come. These are other runs than those above: r²SCAN without spin and with Fermi smearing of 0.3 eV, for the pair and its atoms, so that both codes treat spin and occupations alike. The values are free energies. VASP had its PBE-made files, a cubic box of 11 Å and the stated cutoff. Its error is against PySCF with all electrons, and includes those of its frozen cores, its overlapping spheres, its cutoff and its box, and that of PySCF's basis. The box's reached 3.5% in tests with Cs, at 3 eV. VASP's error is given as a percentage only where the all-electron repulsion is over 3 eV. A null is a run that didn't converge or finish, as VASP's may not where its spheres overlap far.", "values": [{"distance_Å": 0.9, "all_electrons_eV": 182.7, "VASP_eV": {"Si and Hf at 400 eV": 57.35, "Si and Hf_pv at 400 eV": 94.45, "Si_sv_GW and Hf_sv_GW at 900 eV": 192.5}, "error_in_%": {"Si and Hf at 400 eV": -68.6, "Si and Hf_pv at 400 eV": -48.3, "Si_sv_GW and Hf_sv_GW at 900 eV": 5.4}}, {"distance_Å": 1.0, "all_electrons_eV": 116.7, "VASP_eV": {"Si and Hf at 400 eV": 43.38, "Si and Hf_pv at 400 eV": 67.72, "Si_sv_GW and Hf_sv_GW at 900 eV": 120.4}, "error_in_%": {"Si and Hf at 400 eV": -62.8, "Si and Hf_pv at 400 eV": -42.0, "Si_sv_GW and Hf_sv_GW at 900 eV": 3.2}}, {"distance_Å": 1.1, "all_electrons_eV": 74.21, "VASP_eV": {"Si and Hf at 400 eV": 32.8, "Si and Hf_pv at 400 eV": 48.55, "Si_sv_GW and Hf_sv_GW at 900 eV": 75.97}, "error_in_%": {"Si and Hf at 400 eV": -55.8, "Si and Hf_pv at 400 eV": -34.6, "Si_sv_GW and Hf_sv_GW at 900 eV": 2.4}}, {"distance_Å": 1.2, "all_electrons_eV": 47.11, "VASP_eV": {"Si and Hf at 400 eV": 24.79, "Si and Hf_pv at 400 eV": 34.53, "Si_sv_GW and Hf_sv_GW at 900 eV": 48.33}, "error_in_%": {"Si and Hf at 400 eV": -47.4, "Si and Hf_pv at 400 eV": -26.7, "Si_sv_GW and Hf_sv_GW at 900 eV": 2.6}}, {"distance_Å": 1.3, "all_electrons_eV": 29.84, "VASP_eV": {"Si and Hf at 400 eV": 18.54, "Si and Hf_pv at 400 eV": 24.15, "Si_sv_GW and Hf_sv_GW at 900 eV": 30.8}, "error_in_%": {"Si and Hf at 400 eV": -37.9, "Si and Hf_pv at 400 eV": -19.1, "Si_sv_GW and Hf_sv_GW at 900 eV": 3.2}}, {"distance_Å": 1.4, "all_electrons_eV": 18.74, "VASP_eV": {"Si and Hf at 400 eV": 13.41, "Si and Hf_pv at 400 eV": 16.41, "Si_sv_GW and Hf_sv_GW at 900 eV": 19.39}, "error_in_%": {"Si and Hf at 400 eV": -28.4, "Si and Hf_pv at 400 eV": -12.4, "Si_sv_GW and Hf_sv_GW at 900 eV": 3.5}}, {"distance_Å": 1.5, "all_electrons_eV": 11.42, "VASP_eV": {"Si and Hf at 400 eV": 9.082, "Si and Hf_pv at 400 eV": 10.59, "Si_sv_GW and Hf_sv_GW at 900 eV": 11.78}, "error_in_%": {"Si and Hf at 400 eV": -20.5, "Si and Hf_pv at 400 eV": -7.3, "Si_sv_GW and Hf_sv_GW at 900 eV": 3.1}}, {"distance_Å": 1.6, "all_electrons_eV": 6.428, "VASP_eV": {"Si and Hf at 400 eV": 5.432, "Si and Hf_pv at 400 eV": 6.169, "Si_sv_GW and Hf_sv_GW at 900 eV": 6.576}, "error_in_%": {"Si and Hf at 400 eV": -15.5, "Si and Hf_pv at 400 eV": -4.0, "Si_sv_GW and Hf_sv_GW at 900 eV": 2.3}}, {"distance_Å": 1.8, "all_electrons_eV": 0.473, "VASP_eV": {"Si and Hf at 400 eV": 0.259, "Si and Hf_pv at 400 eV": 0.451, "Si_sv_GW and Hf_sv_GW at 900 eV": 0.468}}, {"distance_Å": 2.0, "all_electrons_eV": -2.319, "VASP_eV": {"Si and Hf at 400 eV": -2.369, "Si and Hf_pv at 400 eV": -2.32, "Si_sv_GW and Hf_sv_GW at 900 eV": -2.333}}, {"distance_Å": 2.2, "all_electrons_eV": -3.407, "VASP_eV": {"Si and Hf at 400 eV": -3.395, "Si and Hf_pv at 400 eV": -3.395, "Si_sv_GW and Hf_sv_GW at 900 eV": -3.409}}]}, "notes_on_the_results": {"doubts": ["At 1.6, 2, 2.2 Å a coupled-cluster amplitude is over 0.25, so one determinant describes the pair poorly, and MP2 and CCSD(T) are less sure there."]}, "run_times": ["a free atom's levels in PySCF, in r²SCAN and then Hartree–Fock, to choose its frozen core, 2 runs (1 atoms): 2 to 20 s each on 16 vCPUs (AMD EPYC).", "all-electron runs of a free atom in PySCF: a search of its configurations in r²SCAN, and then LDA, PBE0, ωB97M-V, Hartree–Fock, MP2 and CCSD(T), 2 runs (1 atoms): 9 to 657 s each on 16 vCPUs (AMD EPYC).", "all-electron runs of the pair at each distance in PySCF: a search of its configurations in r²SCAN, and then LDA, PBE0, ωB97M-V, Hartree–Fock, MP2 and CCSD(T) (2 atoms): 5,537 s on 32 vCPUs (AMD EPYC).", "a search of the pair's configurations, in all-electron Hartree–Fock in PySCF (2 atoms): 4,572 s on 16 vCPUs (AMD EPYC).", "all-electron runs of a free atom in PySCF, from each high-spin filling of its s and d orbitals: r²SCAN, LDA, PBE0, ωB97M-V, Hartree–Fock, MP2 and CCSD(T) (1 atoms): 282 s on 16 vCPUs (AMD EPYC).", "all-electron r²SCAN single points without spin in PySCF, of the pair and its atoms (2 atoms): 126 s on 16 vCPUs (AMD EPYC)."]}